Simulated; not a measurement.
{"material": "amorphous Zn₀.₆Ti₀.₄O₁.₄ on 4H-SiC", "family": "amorphous insulators on GaN and silicon carbide", "design": {"channel": "4H-SiC", "host": "Zn", "guest": "Ti", "share": 0.4, "nitrogen": 0}, "what": "one cell of amorphous Zn₀.₆Ti₀.₄O₁.₄", "formula": "Ti20Zn30O70", "method": "Quenched from the melt with the learned potential PET-MAD, which also gave the vibrations, and relaxed with its cell in r²SCAN (our DFT code). The gap with vibrations is from one snapshot, so its difference from the gap at rest is noisy. A gap is at Γ. It passes over one filled level for every 20 anions, and up to as many empty ones that are spread over fewer than ten atoms. The optical permittivity is from r²SCAN in VASP.", "check_against_measurements": {"summary": "Barriers for holes were compared with 18 photoemission values from three groups, mostly of simple oxides on GaN. A change of insulator within one group's values was 0.63 eV off, against 1.03 eV for predicting no change, but among the metal oxides alone it was hardly better than predicting no change. Barriers for electrons failed the same check (1.6 eV off, no better than no change), and oxynitrides, the interface's own dipole and the other properties are unchecked.", "properties": {"barrier for holes": {"bar": "missed, with an error in a change of 0.63 eV, where 0.5 was allowed and predicting no change gives 1.03", "least_change_taken_as_resolved": "0.65 eV"}}, "failed": {"barrier for electrons": "an error in a change of 1.63 eV, against a bar of 0.50 and 1.60 for predicting no change"}}, "known_limit": "Against 12 measured cases on GaN and SiC, ten of this method's conduction edges were within about 0.8 eV, as often high as low. MgO's was about 3 eV too low, and that of an oxide of Al and Ti 1.5 eV too high. So a change in the barrier for electrons between insulators was no better than predicting none.", "caveats": ["By our own rule, a cell is partly crystallised if its cations' strongest Bragg peak is over half a perfect crystal's. Glassy ones have 0.15 to 0.4 of it, and some lie between.", "The hybrid's gaps of these glasses can miss those of real films by about 2 eV either way. Silica's is 9.9 eV against a measured 8.9 (Afanas'ev and Stesmans, 2000), and MgO's barriers on GaN are 2.3 eV for holes and 0.1 for electrons, against a measured 1.2 and 2.8 (Supardan and colleagues, 2019)."], "quench_ps": 15.6, "partly_crystallised": false, "density_g_cm3": 4.446, "optical_permittivity_zz": 4.174, "gap_ev": {"r2scan": 3.262, "hse06": 4.518, "dielectric_dependent_pbe0": 5.177, "dielectric_dependent_pbe0_with_vibrations": 4.951}, "cations": {"Ti": {"anions_around": 5.25, "median_bond_angstrom": 1.891}, "Zn": {"anions_around": 4.233, "median_bond_angstrom": 1.983}}, "largest_force_left_ev_angstrom": 0.042, "structure_from_learned_potential": {"lattice_angstrom": [[11.452, 0.0, 0.0], [0.0, 11.452, 0.0], [0.0, 0.0, 11.452]], "sites_fractional": [["O", 0.8688, 0.636, 0.5754], ["Ti", 0.3925, 0.1168, 0.232], ["O", 0.6238, 0.308, 0.3001], ["O", 0.4512, 0.9343, 0.4394], ["Ti", 0.1409, 0.0135, 0.1638], ["O", 0.6651, 0.5925, 0.7355], ["Ti", 0.9131, 0.383, 0.8724], ["Zn", 0.2425, 0.277, 0.3915], ["O", 0.3618, 0.3112, 0.2501], ["Ti", 0.8568, 0.4805, 0.58], ["O", 0.6673, 0.2016, 0.0598], ["O", 0.1277, 0.8333, 0.694], ["O", 0.9448, 0.6747, 0.7994], ["Zn", 0.6017, 0.3393, 0.476], ["O", 0.7681, 0.0154, 0.9339], ["O", 0.8861, 0.2292, 0.9019], ["O", 0.2509, 0.3998, 0.505], ["O", 0.0648, 0.4382, 0.8718], ["Zn", 0.9174, 0.2874, 0.4314], ["Zn", 0.0912, 0.5953, 0.8004], ["O", 0.1586, 0.7233, 0.9005], ["O", 0.0899, 0.7035, 0.4869], ["O", 0.9963, 0.9273, 0.5069], ["O", 0.5853, 0.889, 0.8009], ["O", 0.7571, 0.7788, 0.9072], ["Ti", 0.0566, 0.0846, 0.4638], ["Zn", 0.9651, 0.775, 0.6494], ["Zn", 0.7988, 0.6029, 0.8337], ["Ti", 0.4908, 0.4128, 0.2607], ["Ti", 0.1608, 0.7349, 0.0872], ["O", 0.3957, 0.0615, 0.6723], ["Zn", 0.721, 0.7121, 0.6196], ["O", 0.1722, 0.5658, 0.0912], ["Ti", 0.4976, 0.2751, 0.9901], ["Zn", 0.4744, 0.5947, 0.4967], ["O", 0.5527, 0.0999, 0.2577], ["O", 0.5788, 0.1918, 0.5388], ["Zn", 0.1095, 0.5296, 0.4827], ["O", 0.3357, 0.7161, 0.0352], ["Zn", 0.7224, 0.1795, 0.8828], ["O", 0.337, 0.3659, 0.999], ["O", 0.2041, 0.7624, 0.249], ["O", 0.4923, 0.6919, 0.86], ["Zn", 0.7957, 0.9101, 0.3013], ["O", 0.5589, 0.2066, 0.852], ["Zn", 0.9352, 0.0691, 0.9572], ["O", 0.6018, 0.6952, 0.512], ["Zn", 0.5673, 0.0739, 0.426], ["O", 0.8139, 0.48, 0.9567], ["Ti", 0.7352, 0.9361, 0.791], ["Zn", 0.6564, 0.4824, 0.0151], ["O", 0.1675, 0.0624, 0.824], ["O", 0.334, 0.6838, 0.4485], ["O", 0.6094, 0.6463, 0.0473], ["O", 0.7192, 0.072, 0.7098], ["Zn", 0.9921, 0.2176, 0.2064], ["Zn", 0.5922, 0.8334, 0.4342], ["O", 0.4864, 0.766, 0.2887], ["O", 0.0086, 0.0814, 0.1082], ["O", 0.0758, 0.2211, 0.3626], ["O", 0.4346, 0.158, 0.0675], ["O", 0.1713, 0.9025, 0.0473], ["Ti", 0.5963, 0.6731, 0.2073], ["Zn", 0.8782, 0.6902, 0.2068], ["O", 0.7565, 0.4137, 0.4744], ["O", 0.4149, 0.5528, 0.2071], ["O", 0.8431, 0.2723, 0.2674], ["Zn", 0.4243, 0.9138, 0.7455], ["Zn", 0.2848, 0.6054, 0.3022], ["O", 0.8571, 0.4163, 0.7295], ["Ti", 0.6016, 0.7766, 0.9432], ["Zn", 0.3737, 0.8949, 0.0515], ["Ti", 0.6991, 0.1898, 0.2134], ["O", 0.9106, 0.5265, 0.2278], ["O", 0.9856, 0.4224, 0.5124], ["O", 0.9987, 0.7263, 0.0852], ["O", 0.9892, 0.9251, 0.8849], ["Zn", 0.3231, 0.0326, 0.5174], ["O", 0.8094, 0.8559, 0.6675], ["O", 0.1493, 0.5045, 0.3177], ["Ti", 0.2282, 0.7532, 0.5852], ["Zn", 0.933, 0.7765, 0.9377], ["O", 0.2663, 0.3198, 0.7354], ["Ti", 0.3549, 0.8396, 0.3467], ["Zn", 0.7753, 0.4363, 0.2975], ["O", 0.3443, 0.9534, 0.2158], ["O", 0.1714, 0.1156, 0.5632], ["O", 0.7693, 0.0422, 0.2035], ["Zn", 0.3507, 0.5352, 0.0505], ["O", 0.3245, 0.8868, 0.881], ["O", 0.0791, 0.3449, 0.1332], ["O", 0.3409, 0.1363, 0.3827], ["O", 0.9113, 0.1386, 0.5113], ["O", 0.9343, 0.8114, 0.3108], ["O", 0.4451, 0.4963, 0.6429], ["O", 0.2367, 0.8776, 0.4734], ["O", 0.7036, 0.9594, 0.4378], ["Ti", 0.0631, 0.8373, 0.3957], ["Ti", 0.3191, 0.7108, 0.8677], ["Ti", 0.1472, 0.915, 0.8472], ["Zn", 0.6657, 0.0059, 0.0729], ["O", 0.1823, 0.5775, 0.6508], ["O", 0.4866, 0.4491, 0.4159], ["O", 0.5497, 0.888, 0.0443], ["O", 0.323, 0.5481, 0.8412], ["O", 0.2303, 0.1395, 0.1581], ["O", 0.5485, 0.4374, 0.8813], ["O", 0.3467, 0.7593, 0.693], ["Ti", 0.2888, 0.4492, 0.6448], ["Ti", 0.5172, 0.5469, 0.7813], ["O", 0.1015, 0.9893, 0.3205], ["O", 0.5474, 0.3872, 0.0987], ["Ti", 0.0635, 0.4919, 0.1867], ["Zn", 0.2258, 0.3954, 0.881], ["Zn", 0.5462, 0.1494, 0.6941], ["Zn", 0.2497, 0.1535, 0.7141], ["Zn", 0.2439, 0.3018, 0.1222], ["Zn", 0.8031, 0.0187, 0.5631], ["O", 0.7244, 0.7648, 0.2251], ["O", 0.6451, 0.5367, 0.2594]]}, "structure_after_r2scan": {"lattice_angstrom": [[11.277, -0.108, 0.092], [-0.108, 11.608, -0.295], [0.092, -0.295, 11.532]], "sites_fractional": [["O", 0.8652, 0.6336, 0.5792], ["Ti", 0.4003, 0.1258, 0.2298], ["O", 0.6264, 0.3181, 0.2929], ["O", 0.455, 0.9438, 0.4324], ["Ti", 0.1317, 0.0176, 0.1663], ["O", 0.6664, 0.5828, 0.7304], ["Ti", 0.9096, 0.3808, 0.8655], ["Zn", 0.2461, 0.2757, 0.3843], ["O", 0.3649, 0.3089, 0.2461], ["Ti", 0.8476, 0.4809, 0.5812], ["O", 0.6943, 0.1951, 0.0712], ["O", 0.1273, 0.8379, 0.6972], ["O", 0.9442, 0.6733, 0.8022], ["Zn", 0.5897, 0.3395, 0.4696], ["O", 0.7712, 0.0175, 0.9282], ["O", 0.891, 0.2287, 0.8963], ["O", 0.2418, 0.3966, 0.4993], ["O", 0.0608, 0.4395, 0.8733], ["Zn", 0.9259, 0.2824, 0.4366], ["Zn", 0.0873, 0.591, 0.8045], ["O", 0.1571, 0.7246, 0.9029], ["O", 0.0834, 0.7094, 0.4987], ["O", 0.9962, 0.9348, 0.5086], ["O", 0.5828, 0.8854, 0.8049], ["O", 0.7563, 0.7761, 0.9084], ["Ti", 0.061, 0.0864, 0.4626], ["Zn", 0.9691, 0.7647, 0.6555], ["Zn", 0.796, 0.6012, 0.8347], ["Ti", 0.4945, 0.4167, 0.2547], ["Ti", 0.1623, 0.7367, 0.0849], ["O", 0.3994, 0.0599, 0.6747], ["Zn", 0.7177, 0.709, 0.6229], ["O", 0.17, 0.5701, 0.0899], ["Ti", 0.4842, 0.2776, 0.9827], ["Zn", 0.4723, 0.5906, 0.506], ["O", 0.5587, 0.1074, 0.2638], ["O", 0.5722, 0.1984, 0.5376], ["Zn", 0.1087, 0.5341, 0.4835], ["O", 0.3363, 0.7257, 0.0314], ["Zn", 0.7238, 0.1812, 0.8975], ["O", 0.3304, 0.3548, 0.9921], ["O", 0.2154, 0.7622, 0.2516], ["O", 0.4921, 0.6897, 0.8538], ["Zn", 0.7965, 0.9064, 0.3007], ["O", 0.5644, 0.2072, 0.8538], ["Zn", 0.9431, 0.076, 0.9511], ["O", 0.5862, 0.7072, 0.5289], ["Zn", 0.5801, 0.0729, 0.427], ["O", 0.8104, 0.4804, 0.9504], ["Ti", 0.7329, 0.9377, 0.7867], ["Zn", 0.6518, 0.4829, 0.0102], ["O", 0.1663, 0.0663, 0.8287], ["O", 0.3176, 0.6534, 0.468], ["O", 0.6013, 0.6458, 0.0429], ["O", 0.7134, 0.0622, 0.7014], ["Zn", 0.9925, 0.2235, 0.2075], ["Zn", 0.5837, 0.8355, 0.4455], ["O", 0.475, 0.7582, 0.2944], ["O", 0.0041, 0.0855, 0.1085], ["O", 0.0804, 0.2139, 0.3604], ["O", 0.4432, 0.1579, 0.0666], ["O", 0.174, 0.9022, 0.0607], ["Ti", 0.5897, 0.6712, 0.203], ["Zn", 0.8768, 0.6869, 0.2061], ["O", 0.739, 0.4287, 0.4767], ["O", 0.4142, 0.5489, 0.1952], ["O", 0.8479, 0.2753, 0.2824], ["Zn", 0.425, 0.9165, 0.7455], ["Zn", 0.2915, 0.6103, 0.3017], ["O", 0.8573, 0.4096, 0.7234], ["Ti", 0.6005, 0.7763, 0.9435], ["Zn", 0.3758, 0.9038, 0.0453], ["Ti", 0.7085, 0.1882, 0.2209], ["O", 0.9073, 0.5263, 0.2253], ["O", 0.9778, 0.4277, 0.5045], ["O", 0.9971, 0.7295, 0.0859], ["O", 0.993, 0.9244, 0.8941], ["Zn", 0.3333, 0.0408, 0.5159], ["O", 0.8147, 0.852, 0.6697], ["O", 0.1464, 0.515, 0.3168], ["Ti", 0.2357, 0.7488, 0.5765], ["Zn", 0.9328, 0.779, 0.9415], ["O", 0.2599, 0.3188, 0.7293], ["Ti", 0.3529, 0.8562, 0.3276], ["Zn", 0.7727, 0.4408, 0.3037], ["O", 0.3588, 0.959, 0.2108], ["O", 0.1779, 0.1141, 0.5623], ["O", 0.7746, 0.0378, 0.2119], ["Zn", 0.3483, 0.5427, 0.0391], ["O", 0.3232, 0.8902, 0.8818], ["O", 0.0823, 0.3452, 0.1354], ["O", 0.3433, 0.139, 0.3796], ["O", 0.9146, 0.1396, 0.5137], ["O", 0.9345, 0.8061, 0.3174], ["O", 0.4385, 0.4917, 0.6434], ["O", 0.2448, 0.87, 0.4691], ["O", 0.7064, 0.9542, 0.4413], ["Ti", 0.064, 0.8373, 0.4024], ["Ti", 0.318, 0.7133, 0.8624], ["Ti", 0.1484, 0.9173, 0.842], ["Zn", 0.6798, 0.0035, 0.0749], ["O", 0.1756, 0.5704, 0.6559], ["O", 0.4817, 0.4535, 0.4089], ["O", 0.5547, 0.8908, 0.0465], ["O", 0.3196, 0.5478, 0.8557], ["O", 0.2337, 0.1354, 0.1587], ["O", 0.5405, 0.437, 0.8788], ["O", 0.3444, 0.758, 0.6966], ["Ti", 0.2785, 0.4438, 0.6399], ["Ti", 0.5153, 0.5415, 0.7802], ["O", 0.1063, 0.9836, 0.3225], ["O", 0.5515, 0.3787, 0.0906], ["Ti", 0.0637, 0.4938, 0.1865], ["Zn", 0.2224, 0.3955, 0.878], ["Zn", 0.5553, 0.1501, 0.6917], ["Zn", 0.2482, 0.1514, 0.717], ["Zn", 0.2446, 0.2945, 0.1205], ["Zn", 0.8175, 0.0067, 0.5629], ["O", 0.7209, 0.7626, 0.2237], ["O", 0.6429, 0.5392, 0.2502]]}, "run_times": ["r²SCAN and HSE06 on the channel's crystal in our DFT code (8 atoms): 8 s on 16 vCPUs (Intel Xeon).", "melt, quench and vibrations of the glass with PET-MAD, 6 runs (120 atoms): 2,623 to 2,769 s each on 4 vCPUs (AMD EPYC).", "r²SCAN relaxation of the glass in our DFT code, 6 runs (120 atoms): 228 to 1,535 s each on 16 vCPUs (AMD EPYC, Intel Xeon).", "levels of the glass in our DFT code, once with HSE06 and twice with dielectric-dependent PBE0, 6 runs (120 atoms): 412 to 1,030 s each on 16 vCPUs (AMD EPYC, Intel Xeon).", "melt and quench of the insulator on the channel with PET-MAD, 10 runs (288 atoms): 1,038 to 1,662 s each on 16 vCPUs (AMD EPYC).", "r²SCAN relaxation of the stack in our DFT code, 10 runs (384 atoms): 211 to 889 s each on 16 vCPUs (AMD EPYC, Intel Xeon)."]}